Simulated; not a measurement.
{"formula": "Nd3Tl", "space_group": "Pm-3m", "property": "optical response and colour of a metal", "method": {"name": "r²SCAN", "program": "our DFT code", "known_error": "In our tests on 21 metals, its reflectance near 633 nm missed the measured one by 4 percentage points in the median, but by 19 to 28 in copper, TiN and AuAl₂, and in an earlier test by 38 in VN."}, "notes": ["The spectrum is that of independent particles, without local fields or spin–orbit coupling. The free electrons' damping isn't calculated, but taken as 0.1 eV. The transitions between bands are smeared by 0.1 eV, and their lifetimes, which would smooth peaks and dips, are left out.", "A reflectance is a flat surface's at normal incidence, and the colour is that of its mirror reflection in daylight. They and ε are means over polarisations. The film is free-standing and has that mean ε, and the sunlight is AM1.5G. The sphere is far smaller than the wavelength, and a value for a range is a mean over photon energy. The dip is the lowest clear local minimum from 390 to 750 nm, and its place is only rough.", "These are the figures of the magnetic order that is given, and can change much with that order. The plasma energy and colour can be far off if the moments are false. The 4f electrons of Nd are held in the core, so every transition from or to them is missing.", "The lowest plasmon is taken as the first energy at which ε₁ rises through zero with an ε₂ under 2, or under 5 if that zero is sharp. The strongest peak of energy loss can lie far higher. Over 8 eV ε₁ often grazes zero, so the plasmon can be many eV wide, and another zero could have counted. Its energy hasn't been tested against measurement.", "The remaining notes are on the crystal's structure and ground state.", "Nd is calculated as trivalent, with its 4f electrons held in the core, so their moment and levels are left out. Its PAW file is pslibrary's, regenerated with an added f projector that was set by agreement with VASP.", "The ground state's values with spin–orbit coupling are our DFT code's without it, plus the changes that VASP finds in r²SCAN, since our DFT code can't add it with our PAW files that hold 4f electrons in the core."], "caution": "The crystal's structure or ground state is in some doubt; see the notes after the results.", "structure": {"cell": {"a": 4.988}, "sites": [["Nd", "3c", 0, 0.5, 0.5], ["Tl", "1a", 0, 0, 0]], "relaxed_in": "r²SCAN", "starting_structure": "a measured one from the Crystallography Open Database"}, "values": {"unscreened_plasma_energy_of_free_electrons_eV": 3.1, "lowest_plasmon_eV": 10.72, "interband_onset_eV": null, "reflectance_percent": {"450 nm": 49, "550 nm": 63, "633 nm": 64, "650 nm": 65}, "permittivity_at_633_nm": {"ε1": -9.1, "ε2": 23}, "dip_in_reflectance": {"wavelength_nm": 400, "reflectance_percent": 39}, "interband_ε2": {"0.5 eV": 46, "0.75 eV": 38, "1 eV": 38, "1.25 eV": 34, "1.5 eV": 38, "2 eV": 22, "3 eV": 8.8, "5 eV": 8.9}, "plasmonic_quality_−ε1/ε2_at_633_nm": 0.4, "colour_CIELAB": {"L*": 83, "a*": -2, "b*": 12, "C*": 13}, "sunlight_absorbed_by_an_opaque_piece_percent": 40, "daylight_through_a_10_nm_film_percent": 26, "absorption_of_a_small_sphere_in_water_um2_per_um3": {"400 to 700 nm": 20, "700 to 1350 nm": 3.9}, "mean_interband_ε2_from_800_to_2500_nm": 38}, "ground_state": {"method": "r²SCAN", "program": "our DFT code", "energy_above_hull_meV_per_atom": 11, "magnetic_order_without_4f_moments": "ferromagnetic", "kind_of_order_is_decided_in_this_method": false}, "notes_on_the_results": {"notes": ["The mean ε₁ first rises through zero at 0.67 eV, but with an ε₂ of 44 that is too damped to count as a plasmon. The lowest zero that is sharp, or has little loss, is the plasmon at 10.72 eV.", "Up to 8 eV, the mean ε₂ of the transitions between bands has a local peak of 15 at 3.4 eV. It is already over 1 at 0.3 eV, the lowest energy that is looked at, so no onset is given. A clear window, in which it stays under 1 just above the plasmon, is looked for only where the plasmon lies under 5 eV.", "Between 0.5 and 5 eV, a small sphere of it in water absorbs with its most prominent peak at 2.92 eV, where its cross-section for each volume is 33 μm² per μm³ and ε is −1.1 + 8.8i. By 5 eV that cross-section has risen further, to 59. The sphere's plasmon needs ε₁ near −3.5 and a small ε₂.", "The remaining notes are on the crystal's structure and ground state.", "Only estimates put some other structures of this formula higher, so one may still be lower. They rest partly on a stored DFT result in VASP's r²SCAN, shifted by a fit to the scale of our DFT code's r²SCAN, and partly on a structure that a learned potential relaxed, and DFT didn't.", "The magnetic order is undecided, since the lowest states are too close to rank with confidence. DFT often gives a metal weak moments, outside its 4f shells, that the real one lacks, so this one's may not be real."]}, "run_times": {"this_property": ["Our DFT code, r²SCAN single point with independent-particle optics (4 atoms, 2,048 k-points, 49 empty bands, spin-polarised): 3.5 min on 4 vCPUs (AMD EPYC)."]}}